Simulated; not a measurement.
{"material": "amorphous Hf₆₇Zr₂₀Si₁₃ oxide", "nominal_atomic_percent": {"Hf": 22.33, "O": 66.67, "Si": 4.33, "Zr": 6.67}, "how_its_cells_were_made": "The learned potential PET-MAD-S 1.6 cooled 6 melts of about 100 atoms (starting temperature 4000 to 4500 K) at 88 to 99 K/ps, with its pressure corrected to DFT's, to 45% of their starting temperature, and then to 300 K in a few ps. VASP, in r²SCAN+rVV10 without spin, then relaxed each glass's atoms and volume at 0 K. Springs kept the hot anions from pairing. So fast a quench leaves more disorder than a real glass has, and the composition may really crystallise or unmix.", "cell": "Number 1 of 6. One cell's values scatter about the glass's.", "atoms_in_the_cell": {"Hf": 22, "O": 66, "Si": 4, "Zr": 7}, "structure": {"method": "A learned potential's quench, last relaxed in r²SCAN+rVV10 by our DFT code.", "cubic_cell_side_angstrom": 10.627, "positions_angstrom": {"Hf": [[6.19, 7.56, 1.49], [3.43, 3.26, 3.97], [8.96, 0.97, 8.58], [6.29, 4.98, 4.97], [8.81, 10.55, 5.58], [5.72, 4.14, 1.67], [4.8, 6.55, 9.28], [5.55, 1.61, 6.6], [8.51, 10.29, 1.1], [3.61, 6.76, 4.13], [0.36, 8.86, 8.47], [5.89, 9.53, 9.77], [1.0, 9.1, 5.14], [1.7, 1.47, 7.73], [5.31, 9.68, 4.57], [9.11, 7.24, 10.3], [5.4, 0.98, 1.46], [3.48, 4.81, 6.86], [8.41, 6.1, 7.37], [0.81, 0.7, 0.42], [8.14, 7.67, 3.98], [4.19, 2.4, 9.57]], "O": [[9.56, 9.99, 7.33], [9.45, 6.03, 3.61], [4.7, 2.45, 2.64], [9.76, 9.31, 10.51], [7.17, 7.93, 10.28], [2.1, 4.12, 2.78], [1.74, 3.68, 7.12], [5.95, 2.16, 8.44], [5.73, 5.77, 0.47], [3.67, 1.9, 7.56], [1.85, 9.93, 3.57], [2.18, 9.82, 1.02], [10.4, 2.22, 7.21], [7.76, 3.99, 1.38], [2.03, 10.35, 6.78], [3.02, 5.98, 10.31], [2.16, 1.91, 4.43], [7.57, 0.02, 9.74], [3.37, 6.59, 7.73], [4.74, 3.41, 5.65], [7.56, 6.49, 5.55], [8.48, 5.29, 9.34], [0.51, 4.03, 10.13], [6.91, 3.47, 3.7], [8.73, 1.64, 4.33], [5.69, 7.88, 3.5], [3.26, 7.96, 2.37], [4.64, 8.08, 0.15], [7.12, 4.12, 6.67], [7.61, 0.97, 6.89], [8.4, 2.89, 8.93], [4.7, 5.1, 3.27], [0.43, 0.31, 8.97], [0.5, 7.34, 9.94], [6.11, 1.1, 4.55], [5.11, 8.45, 8.3], [7.31, 1.21, 2.22], [7.21, 5.91, 2.83], [5.93, 2.61, 0.28], [1.25, 8.02, 6.87], [6.46, 6.07, 8.22], [6.31, 9.75, 1.22], [4.28, 10.37, 2.83], [9.23, 7.63, 8.24], [4.62, 0.45, 10.29], [1.33, 6.2, 1.69], [4.88, 10.36, 6.44], [7.28, 9.39, 4.84], [3.78, 3.66, 0.54], [9.68, 8.61, 4.86], [4.8, 6.04, 5.7], [9.28, 5.86, 1.04], [2.22, 1.81, 9.71], [2.59, 5.06, 4.99], [4.57, 4.36, 8.63], [10.12, 0.28, 2.15], [9.96, 3.89, 2.43], [3.69, 8.49, 5.21], [1.53, 7.2, 4.26], [0.07, 0.34, 5.0], [0.17, 3.62, 4.9], [2.38, 8.86, 9.14], [8.19, 8.36, 2.05], [1.31, 2.08, 1.67], [9.98, 4.99, 6.92], [9.53, 1.51, 0.02]], "Si": [[0.17, 3.67, 6.53], [2.9, 9.55, 2.47], [7.29, 1.91, 3.71], [8.71, 5.06, 2.37]], "Zr": [[0.77, 5.4, 3.67], [3.31, 8.75, 7.33], [0.31, 1.83, 3.53], [2.21, 7.62, 0.38], [6.75, 4.03, 8.64], [9.3, 3.68, 10.6], [1.96, 4.42, 0.76]]}}, "density": {"method": "The volume that VASP's r²SCAN+rVV10 gave after the learned potential's quench.", "known_error": "It was 4% from the measured density (root mean square) in 45 oxide glasses and dense films.", "g_per_cm3": 7.93}, "thermal_conductivity": {"method": "Calculated by the harmonic theory of Allen and Feldman, in r²SCAN+rVV10 without spin, by our plane-wave PAW DFT code. That relaxed the cell's atoms again at its volume, to 0.003 eV/Å, and found its force constants by perturbation theory, at 500 eV and Γ. They were interpolated to 4×4×4 wavevectors, with the long-ranged forces of the Born charges. A mode's diffusivity sums its couplings to the others by the heat flux, and we gave that sum's delta function a Gaussian's standard deviation of 1.2 meV, which is four spacings of the lower half of the modes. The modes have Bose–Einstein statistics, and the structure is frozen at every temperature. Anharmonicity, the long free paths of sound waves, any electrons' heat and a film's interfaces are left out.", "known_error": "It usually reads low, and it failed its check on films. For about 55 bulk oxide glasses at room temperature, it gave a median 0.8 of the measured value, and 0.65 to 1.1 for eight in ten. About a quarter of those were measured as diffusivities, which we multiplied by our own heat capacities. For 19 oxide and nitride films the median was 0.8 too, but that range was 0.5 to 1.6, and it predicted the changes between one laboratory's films no better than assuming none. In–Zn and In–Ga–Zn oxides read 0.45 to 0.75, and no oxide of Hf or Zr could be checked. Other temperatures are nearly unchecked, and the cold values can be much lower still, as Si₃N₄'s was at 100 K.", "at_300_k_w_per_m_k": 0.845, "along_x_y_and_z_at_300_k_w_per_m_k": [0.869, 0.822, 0.843], "by_temperature_w_per_m_k": {"100 K": 0.397, "150 K": 0.558, "200 K": 0.683, "250 K": 0.777, "300 K": 0.845, "400 K": 0.931, "500 K": 0.979, "600 K": 1.01}}, "dielectric_response": {"method": "Perturbation theory in r²SCAN+rVV10 by our DFT code, on a shifted 2×2×2 mesh, with the ions' part from the harmonic modes at Γ. One soft mode can dominate that part in a cell.", "known_error": "These weren't themselves checked against measurements. In 356 oxide cells both constants were a median 2% above those of a method in VASP, whose static constant erred by about 25% against measured oxides. That one was 1.6 to 1.8 times too high for five of nine films with much La or Zr, and only 0.4 to 0.6 of the four highest measured constants, those of Nb₂O₅, SrTa₂O₆, LaLuO₃ and a bismuth borate.", "electronic_dielectric_constant": 4.28, "static_dielectric_constant": 20.3, "mean_born_charges_e": {"Hf": 4.97, "O": -2.42, "Si": 3.63, "Zr": 5.09}}, "run_times": ["r²SCAN+rVV10 relaxation, perturbation theory with a field and Allen–Feldman sums in our DFT code (99 atoms): 742 s on 16 vCPUs (AMD EPYC)."]}